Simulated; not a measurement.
{"formula": "WO3", "space_group": "P2_1/c", "property": "point defect", "of": {"defect": "interstitial Na"}, "method": {"name": "HSE06 supercell at one k-point, with the atoms relaxed from where r²SCAN left them after a search in PBEsol, and corrected for its size, with r²SCAN's changes of energy in a larger supercell of 160 atoms", "program": "VASP 6.6.1, with our DFT code for the band gap and the permittivities, and pydefect 0.10.1 for the correction", "known_error": "This sort of defect wasn't checked systematically, but donors' levels deeper than 0.1 eV were 0.3 eV from measured ones on average, and anion vacancies' 0.5 eV; those tests had no larger supercell and no relaxation in the hybrid. This method failed a later check on impurities of many sorts, though it would have passed without the cases in Ge. It missed 11 of 52 measured levels, and we allowed at most a fifth. With each missed one put at a band edge, it was off by 17% of the gap on average, and a guess of mid-gap by 24%. That leaves out 54 more, which it hadn't settled or hadn't been run for. Of the 33 in hosts other than Ge it missed 2, and was off by 9%, against that guess's 24%."}, "notes": ["Charges from +1 to −1 were calculated, in a supercell of 64 atoms whose images lie 10.4 Å apart. There, at one mean-value k-point, away from Γ, VASP relaxed 14 defect structures with PBEsol, and then, with r²SCAN, the best at each charge that the defect held. A relaxation stops, often at its first step in the second functional, once it is predicted to gain under 4 meV more in the first or 8 meV in the second, and that gain is counted. One that runs out of steps may have up to 50 meV left. The size correction (after Kumagai and Oba) uses a static permittivity of 10 to 60 by axis.", "Only its likeliest places were calculated, so a lower one may have been missed. Only the nearest neighbours are listed, so longer bonds may be left out.", "In such a compound of W, HSE06's gap may be too wide as well as too narrow, and the levels' depths err with it.", "The remaining notes are on the crystal's structure and ground state.", "The gap in r²SCAN is typically 20 to 30% too narrow, by our tests."], "caution": "Some of these results are doubtful; see the notes after them.", "structure": {"cell": {"a": 5.285, "b": 5.193, "c": 7.742, "beta": 91.37}, "sites": [["W", "4e", 0.2458, 0.2351, 0.2139], ["O", "4e", 0.0395, 0.5372, 0.2827], ["O", "4e", 0.2482, 0.1849, 0.4941], ["O", "4e", 0.4687, 0.5315, 0.7173]], "relaxed_in": "r²SCAN", "starting_structure": "a calculated one from the Materials Project"}, "values": {"host_band_gap_eV": 3.07, "stable_charges": [1, 0], "transition_levels": [{"charges": "+1/0", "above_valence_band_eV": null, "below_conduction_band_eV": null}]}, "ground_state": {"method": "r²SCAN", "program": "our DFT code", "energy_above_hull_meV_per_atom": 0, "magnetic_order": "none"}, "notes_on_the_results": {"notes": ["VASP then relaxed the perfect cell and two of the defect's structures in HSE06, on the same lattice. The perfect cell's atoms moved by up to 0.06 Å, which gained 0.15 eV, and the defect's structures were given the same moves beforehand. The valence-band top is the perfect cell's highest level, moved by r²SCAN's step from its k-point to the true top. The gap of 3.07 eV is HSE06's by our DFT code on r²SCAN's structure, less the 0.02 eV by which relaxing narrowed it at the cell's k-point. These values leave out spin–orbit coupling, which narrows the ground state's gap by 0.02 eV.", "A carrier that is widely spread in r²SCAN isn't shown to be localised in the hybrid. In so small a cell its exchange with itself and the size correction then make its level too deep, so that isn't settled.", "With r²SCAN, VASP also relaxed the states that are stable or nearly so in a larger supercell, of 160 atoms whose images lie 13.9 Å apart, and corrected them likewise. That changed their energies by +0.09 eV at +1. HSE06 wasn't run in that cell, and its energies at those charges are given the same changes.", "As the Fermi level rises through the gap, the defect's charge goes from +1 to 0. (+1/0) isn't settled, and came out 2.72 eV above the valence-band top and 0.35 eV below the conduction-band bottom. No negative state was found to be stable in the gap.", "Counting from the valence-band top, the study from r²SCAN's energies, in HSE06's gap of 3.09 eV on r²SCAN's structure, has (+1/0) shallow, about 0.016 eV from the conduction-band bottom by a hydrogen-like model.", "At a charge of +1, it has 10 O at 2.34 to 2.81 Å. At a charge of 0, with one unpaired electron and 84% of the atoms' spin on eight W, it has 9 O at 2.33 to 2.79 Å.", "The defect's own relaxation in HSE06 gained 0.03 eV at +1 and 0.19 eV at 0.", "The following capture's numbers are only for information, and aren't settled, since its level isn't. At a charge of 0 the defect can capture a hole from the valence-band top, which frees 2.72 eV. The atoms then move, by 4.0 amu^½ Å in mass-weighted distance, and give 0.45 eV to phonons, so the emission peaks at 2.27 eV. Of that relaxation, 0.18 eV is the correction for the cell's size, mostly for the ions' polarisation beyond it. The motion and its forces are only those within the cell. By the forces that set off that motion, the phonons' mean energy is 35 meV, and so the Huang–Rhys factor is 13. That makes the band 0.30 eV wide at half its height in the cold, and 0.39 eV at 300 K. The two states' parabolas cross 2.9 eV up, which is the classical barrier to capture without light. Any error in HSE06's gap passes into these energies.", "The functionals r²SCAN, HSE06 and DD-RSH-CAM agree that this defect can turn positive (a donor level), and that it is stable at a charge of +1 and 0. A level counts here however deep it is, and needn't dope the crystal. No level has a value in two of them. These results aren't independent: each hybrid starts from r²SCAN's structures and spins and tries no other charge, and r²SCAN takes HSE06's band edges."]}, "run_times": {"this_property": ["Our DFT code, r²SCAN single point (16 atoms, 48 k-points): 5 s on 4 vCPUs (AMD EPYC).", "Our DFT code, HSE06 single point with band energies (16 atoms, 48 k-points, bands at 4 k-points): 72 s on 16 vCPUs (Intel Xeon).", "Our DFT code, r²SCAN single point with band energies (16 atoms, 96 k-points, bands at 4 k-points): 7 s on 4 vCPUs (AMD EPYC).", "Our DFT code, r²SCAN DFPT Γ-point phonons, permittivity and Born charges with their ground state (16 atoms, 72 k-points, further k-points of its own for the field's response): 84 s on 16 vCPUs (Intel Xeon).", "pydefect, finite-size charge corrections, 21 runs: 2 to 3 s each on 4 vCPUs (AMD EPYC), summing to 52 s.", "Its runs, timed or not, include those on the perfect crystal, and the semilocal search for the defect's structures."]}}